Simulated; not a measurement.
{"property": "XPS core-level shifts at a defect", "host": "Hf₀.₅Zr₀.₅O₂ in hafnia's polar orthorhombic form, with Hf and Zr in alternate (001) planes", "formula": "HfZrO4", "space_group": "Pc", "defect": "Al on a site of Hf next to an interstitial H", "symbol": "Al_Hf–H_i(-2)", "charge": -2, "series": ["Core-level shifts of Al in Hf₀.₅Zr₀.₅O₂ in hafnia's polar orthorhombic form, with Hf and Zr in alternate (001) planes", "Core-level shifts of the host's atoms around a guest on a site of Hf next to an interstitial H in Hf₀.₅Zr₀.₅O₂ in hafnia's polar orthorhombic form, with Hf and Zr in alternate (001) planes"], "method": "Every value is calculated by DFT, and not measured, in the plane-wave PAW program VASP 6.6.1. The cell has 144 sites, on a lattice from r²SCAN in our DFT code, with one mean-value k-point, a cutoff of 410 eV and the PAW files Al_GW, H, Hf_sv_GW, O and Zr_sv. The start is the lowest state of this charge in an earlier search of many sites, shapes and spins, in r²SCAN and HSE06. Its relaxation is in the meta-GGA r²SCAN, as a closed shell. That state's bonds, charges and core levels are used to choose at most three atoms, within 5.5 Å of the defect. On that structure, r²SCAN, the screened hybrid HSE06 and the GGA PBEsol give each one's binding energy as the difference of two total energies (ΔSCF), without and with a whole core hole. Its electron leaves the cell, the valence electrons relax, and the atoms and the other core electrons are held. The hole has no spin, and there is no spin–orbit coupling. Such an energy holds a constant of the PAW file, so only its shift is given, from a reference in the same supercell. Our own code aligns each cell with the perfect one by its far atoms' core levels, and takes out the potential of a charged defect's images, as Kumagai and Oba's point charges (Phys. Rev. B 89, 195205) in the crystal's calculated static permittivity. Bader charges are from critic2, with the smooth valence density summed in the whole density's basins, so they can differ from all-electron ones. The warm-ups start from neutral atoms' density, which in a charged cell draws a harmless warning from VASP's mixer (BRMIX).", "definitions": "A positive shift is to a higher binding energy. It's that between two peaks of one sample, with one Fermi level, in the limit of few defects. A defect that moves the Fermi level also moves all the peaks together, which isn't counted. A charged defect's own potential is counted, with no screening by free carriers or by a nearby defect of the other sign. The initial-state part is from the Kohn–Sham core level in the ground state, and the screening part is the rest, which is negative where the electrons screen the hole better than at the reference. The final state is the one that an SCF with a closed shell reached, and there are no satellites, widths or intensities. Few atoms lie beside a dilute defect, so a shift doesn't show that its peak could be seen. A small v is a vacancy.", "lab_check": "This method missed its lab check, whose mark was a mean miss of 25%. On 36 shifts of a host's atom with one or two known bonds changed, r²SCAN's mean miss was 0.63 eV, or 56% of the measured shifts' mean size (59% in HSE06 and 52% in PBEsol). Of the 34 that were measured at 0.3 eV or more, it gave 33 the right sign and 1 almost no shift, but it gave the smaller shift of Si–H in silicon the wrong sign. All are lines of O, C, Si, Ge or As, so no metal's line was checked, and none was measured at a lone defect in a bulk crystal. They are of the same bond at a surface, at an interface or in a film, where its strain, screening and charge differ. Our shift was too large in 13 of the 14 where our defect was charged (mostly O–H), and too small in 15 of the 22 where it was neutral. On 6 shifts between two forms of a guest, mostly in heavily doped or implanted samples, r²SCAN's mean miss was 2.55 eV (89%), with every sign right. Most of that miss is from two shifts in SiO₂ between forms of opposite charge, which it made about 2.5 times too large.", "known_error": "In our tests in r²SCAN, a cell about twice as large moved 35 shifts at 16 charged defects by a mean 0.02 eV (1.5% of their mean size) and at most 0.08, and 12 shifts at 6 neutral ones by a mean 0.04 eV (6%) and at most 0.15, at a deep defect in silicon. A cutoff of 600 eV with harder PAW files for the light elements moved 20 shifts by a mean 0.01 eV (0.7%). Like atoms' core levels in the perfect cells differ by up to 0.04 eV, and mostly by under 0.01, so a shift of under 0.1 eV means little. Searching 61 defects again, with three times the random moves, found a lower state at 7 of their 183 stable charges (4%).", "notes": ["H has no core level.", "In our tests on a few gas molecules, the frozen core of this PAW file for Al put two Al 2p shifts a mean 0.15 eV (12%) off all-electron ΔSCF's in PySCF."], "lines": [{"line": "Al 2p", "atom": "Al1", "which": "the defect's own Al", "neighbours_in_r²SCAN": "6 O at 1.89 to 2.11 Å", "Bader_charge_in_r²SCAN_e": 2.52, "against": "the line of Al_Hf(-1) in the same crystal", "shift_eV": {"r²SCAN": -0.16, "HSE06": -0.16, "PBEsol": -0.15}, "agreement_between_methods": "The three methods agree on the sign. They span 0.01 eV, or 6% of their mean size.", "parts_in_r²SCAN_eV": {"initial_state": -0.16, "screening": 0.0}, "alignment_and_images_included_in_r²SCAN_eV": -0.09, "reference_sites_in_r²SCAN": [{"neighbours": "6 O at 1.89 to 2.12 Å", "Bader_charge_e": 2.52}]}, {"line": "O 1s", "atom": "O7", "which": "the O whose bonds the defect changes most, or one of several such, which is on or near a site of its own, 2.0 Å from the nearest part of the defect", "neighbours_in_r²SCAN": "1 Al at 2.00 Å, 2 Zr at 2.10 to 2.26 Å and 1 Hf at 2.39 Å", "Bader_charge_in_r²SCAN_e": -1.42, "against": "the line of O on the same kind of site in the perfect crystal", "shift_eV": {"r²SCAN": -0.58, "HSE06": -0.62, "PBEsol": -0.57}, "shift_from_the_mean_line_of_all_its_sites_eV": {"r²SCAN": -0.35, "HSE06": -0.37, "PBEsol": -0.34}, "agreement_between_methods": "The three methods agree on the sign. They span 0.05 eV, or 8% of their mean size.", "parts_in_r²SCAN_eV": {"initial_state": -0.57, "screening": -0.01}, "alignment_and_images_included_in_r²SCAN_eV": -0.29, "reference_sites_in_r²SCAN": [{"share": 0.25, "neighbours": "2 Hf at 2.12 to 2.24 Å and 2 Zr at 2.15 to 2.26 Å", "Bader_charge_e": -1.34, "shift_from_the_mean_eV": 0.21}, {"is_this_atom's": true, "share": 0.25, "neighbours": "2 Hf at 2.13 to 2.25 Å and 2 Zr at 2.13 to 2.26 Å", "Bader_charge_e": -1.34, "shift_from_the_mean_eV": 0.23}, {"share": 0.25, "neighbours": "2 Hf at 2.04 to 2.13 Å and 1 Zr at 2.17 Å", "Bader_charge_e": -1.32, "shift_from_the_mean_eV": -0.22}, {"share": 0.25, "neighbours": "2 Zr at 2.04 to 2.16 Å and 1 Hf at 2.13 Å", "Bader_charge_e": -1.32, "shift_from_the_mean_eV": -0.22}]}, {"line": "Zr 3d", "atom": "Zr6", "which": "the Zr whose bonds the defect changes most, or one of several such, which is on or near a site of its own, 2.0 Å from the nearest part of the defect", "neighbours_in_r²SCAN": "1 H at 1.97 Å and 7 O at 2.04 to 2.39 Å", "Bader_charge_in_r²SCAN_e": 2.58, "against": "the line of Zr in the perfect crystal", "shift_eV": {"r²SCAN": -0.61, "HSE06": -0.66, "PBEsol": -0.59}, "agreement_between_methods": "The three methods agree on the sign. They span 0.07 eV, or 11% of their mean size.", "parts_in_r²SCAN_eV": {"initial_state": -0.43, "screening": -0.18}, "alignment_and_images_included_in_r²SCAN_eV": -0.3, "reference_sites_in_r²SCAN": [{"neighbours": "7 O at 2.04 to 2.26 Å", "Bader_charge_e": 2.67}]}], "structure_in_r²SCAN": {"shape": "One Al lies on a 7-fold site of Hf, with 6 O at 1.89 to 2.11 Å. One H lies between the sites, with 1 Zr at 1.97 Å, 4 O at 2.12 to 2.28 Å and 2 Hf at 2.15 to 2.19 Å. Those two atoms are 3.33 Å apart. Of the host's other atoms, these have drawn together: Zr–O from 3.23 to 2.39 Å.", "largest_force_eV_per_Å": 0.03, "triplet_above_the_closed_shell_at_this_structure_and_k_point_eV": 4.18, "nearest_and_most_shifted_atoms": {"columns": "atom, x, y and z (Å from the defect's middle), Bader charge (e), and initial-state shift (eV; Al 2p, Hf 4f, O 1s and Zr 3d) from its own site in the perfect crystal, or for one of the defect's own atoms from its reference", "rows": ["Al1 1.646 0.149 -0.180 +2.52 -0.16", "H2 -1.646 -0.149 0.181 -0.53 –", "O3 1.990 -0.764 1.444 -1.42 -0.43", "O4 0.537 -1.194 -0.984 -1.43 -0.28", "O5 3.147 -0.802 -1.008 -1.40 -0.36", "Zr6 -1.506 0.245 2.106 +2.58 -0.43", "O7 2.355 1.465 -1.513 -1.42 -0.57", "O8 0.222 1.202 0.765 -1.41 -0.44", "O9 2.770 1.539 0.933 -1.38 -0.36", "O10 -2.358 -1.169 -1.534 -1.34 -0.19", "Hf11 -3.721 0.184 -0.278 +2.61 -0.11", "Hf12 -1.112 -2.227 -0.251 +2.61 -0.04", "O13 -2.619 1.734 0.959 -1.34 -0.33", "O14 -0.648 -1.556 1.665 -1.30 -0.12", "O15 -3.356 -0.736 1.568 -1.32 -0.03", "O16 -2.811 1.499 -1.582 -1.34 -0.21", "Hf17 -1.168 2.537 -0.363 +2.64 -0.43", "O18 -0.331 1.374 -1.787 -1.29 -0.78", "Zr19 -1.536 0.217 -2.955 +2.65 -0.42", "O20 -2.879 -3.660 -1.648 -1.30 -0.63"]}, "references": {"Al_Hf(-1)": "One Al lies on a 7-fold site of Hf, with 6 O at 1.89 to 2.12 Å."}, "primitive_cell_Å": ["0.0000 5.0511 0.0000", "-0.0077 0.0000 5.0781", "5.2654 0.0000 -0.0080"], "supercell_matrix": [[-2, 1, -1], [1, -2, -1], [-1, -2, 1]], "nearest_image_Å": 12.5}, "run_times": ["r²SCAN relaxation in VASP, with core levels and a triplet's single point, 2 runs (144 to 145 atoms): 996 to 1,702 s each on 16 vCPUs (AMD EPYC).", "r²SCAN relaxation of the perfect cell in VASP, with core levels (144 atoms): 748 s on 16 vCPUs (AMD EPYC).", "r²SCAN single point in VASP, and its Bader charges in critic2, 3 runs (144 to 145 atoms): 243 to 290 s each on 16 vCPUs (AMD EPYC, Intel Xeon).", "r²SCAN single points without a core hole and with each, in VASP, from a semilocal warm-up, 4 runs (144 to 145 atoms): 366 to 1,071 s each on 16 vCPUs (AMD EPYC, Intel Xeon).", "HSE06 single point without a core hole, in VASP, from a semilocal warm-up, 3 runs (144 to 145 atoms): 1,124 to 1,790 s each on 16 vCPUs (AMD EPYC).", "HSE06 single point with a core hole, in VASP, from a semilocal warm-up, 9 runs (144 to 145 atoms): 953 to 1,971 s each on 16 vCPUs (AMD EPYC, Intel Xeon).", "PBEsol single points without a core hole and with each, in VASP, from a semilocal warm-up, 4 runs (144 to 145 atoms): 247 to 577 s each on 16 vCPUs (AMD EPYC).", "PBEsol single point without a core hole, in VASP, from a semilocal warm-up (144 atoms): 122 s on 16 vCPUs (AMD EPYC)."]}